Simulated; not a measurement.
{"formula": "Gd2Ti4O11", "space_group": "C2/c", "property": "dielectric response", "method": {"name": "r²SCAN finite displacements for the vibrations and the Born charges, by forces and Berry phases, and HSE06 perturbation theory for the electronic permittivity, at 0 K, in its magnetic order", "program": "dft", "known_error": "In our tests of this method on magnetic insulators in which HSE06 gave a value, most of them with a U, the electronic permittivity was typically 5% from the measured one (12 crystals, whose mean errors reached 10%), and the static one typically 7% (15, many measured at room temperature, whose mean errors reached 21%)."}, "notes": ["The indices and the reflectance, at normal incidence, hold well below the gap and above the vibrations, and the polarisability is by Clausius and Mossotti's relation. A single permittivity is a mean over directions, and the single index and the reflectance follow from the mean electronic permittivity. The principal indices are listed lowest first, and the birefringence is their spread.", "Tensors have x along a and y in the plane of a and b, and a Born tensor is that of the atom at its site's listed position, with a row for each direction of the field. An element's sites are numbered in the structure's order.", "The listed frequencies are harmonic, at Γ and transverse, with each degenerate set given once. Stability away from Γ wasn't calculated.", "The remaining notes are on the crystal's structure and ground state.", "In a wide-gap oxide of Ti, V, Nb, Ta, Mo or W, the gap in r²SCAN is typically 0 to 15% below the measured edge of absorption, by our tests.", "r²SCAN can choose the wrong magnetic order, or give one to a crystal that really has none."], "caution": "Some of these results are doubtful; see the notes after them.", "values": {"static_permittivity": 25.2, "electronic_permittivity": 4.58, "ionic_permittivity": 20.7, "refractive_index": 2.14, "principal_refractive_indices": [2.067, 2.174, 2.177], "birefringence": 0.11, "reflectance_below_the_gap": 0.132, "electronic_polarisability_Å3_per_formula_unit": 26.2, "static_permittivity_tensor": [[21.0, 0, -2.4], [0, 27.0, 0], [-2.4, 0, 27.7]], "electronic_permittivity_tensor": [[4.35, 0, -0.17], [0, 4.73, 0], [-0.17, 0, 4.66]], "born_charges_e": [{"site": "Gd", "mean": 4.3, "tensor": [[4.43, -0.58, 0.11], [-0.13, 4.09, -0.5], [0.35, 0.05, 4.39]]}, {"site": "Ti1", "mean": 5.26, "tensor": [[4.62, 0.22, -0.58], [0.21, 5.74, 0.4], [-1.1, 0.8, 5.43]]}, {"site": "Ti2", "mean": 4.69, "tensor": [[3.91, 0.29, -0.31], [0.28, 5.17, 0.75], [-0.03, -0.01, 5.0]]}, {"site": "O1", "mean": -2.64, "tensor": [[-1.64, 0, -0.17], [0, -2.92, 0], [-0.24, 0, -3.37]]}, {"site": "O2", "mean": -2.73, "tensor": [[-2.11, 0.49, -0.25], [0.77, -3.22, 1.48], [-0.35, 1.65, -2.87]]}, {"site": "O3", "mean": -2.56, "tensor": [[-2.5, 1.05, 0.76], [1.13, -2.13, 0.26], [0.9, 0.03, -3.06]]}, {"site": "O4", "mean": -2.66, "tensor": [[-2.03, 0.79, -0.12], [0.85, -3.1, -0.33], [-0.06, -0.08, -2.84]]}, {"site": "O5", "mean": -2.64, "tensor": [[-2.53, 0, -0.05], [0, -3.23, -0.62], [-0.06, -0.84, -2.15]]}, {"site": "O6", "mean": -2.35, "tensor": [[-2.97, -0.86, 0.53], [-0.89, -1.86, -0.53], [0.47, -0.47, -2.22]]}], "infrared_active_frequencies_cm-1": [76, 80, 127, 129, 130, 143, 151, 165, 186, 188, 199, 214, 214, 236, 238, 250, 259, 294, 302, 303, 328, 332, 335, 336, 352, 370, 380, 392, 408, 427, 447, 450, 466, 466, 504, 507, 512, 524, 568, 581, 615, 617, 666, 714, 730, 740, 780, 826], "permittivity_that_each_adds": [0.02, 0.05, 0.19, 0.19, 3.28, 0.0, 0.88, 1.82, 0.3, 0.03, 0.02, 0.02, 0.13, 2.74, 0.14, 2.98, 0.25, 0.13, 0.3, 0.36, 0.43, 0.28, 0.05, 0.59, 1.12, 0.38, 0.56, 0.35, 0.04, 0.12, 0.34, 0.92, 0.04, 0.12, 0.39, 0.02, 0.1, 0.13, 0.29, 0.06, 0.06, 0.04, 0.25, 0.03, 0.02, 0.02, 0.08, 0.0], "other_optical_frequencies_cm-1": [85, 87, 99, 100, 115, 125, 133, 145, 163, 174, 180, 184, 187, 202, 219, 224, 241, 247, 278, 281, 308, 311, 318, 342, 345, 362, 369, 382, 385, 411, 422, 446, 449, 452, 468, 472, 484, 485, 505, 522, 579, 581, 600, 622, 643, 684, 701, 735, 751, 785, 821], "highest_polar_longitudinal_frequency_cm-1": 855}, "structure": {"cell": {"a": 13.386, "b": 5.061, "c": 12.589, "beta": 108.85}, "sites": [["Gd", "8f", 0.1976, 0.0071, 0.0939], ["Ti", "8f", 0.0306, 0.4474, 0.9027], ["Ti", "8f", 0.1123, 0.0592, 0.3096], ["O", "4e", 0, 0.3472, 0.25], ["O", "8f", 0.0462, 0.1395, 0.6671], ["O", "8f", 0.0688, 0.347, 0.0564], ["O", "8f", 0.1401, 0.2748, 0.4416], ["O", "8f", 0.1607, 0.2325, 0.9025], ["O", "8f", 0.2212, 0.1764, 0.2757]], "relaxed_in": "r²SCAN", "starting_structure": "a guess, made by putting other elements into another crystal's structure, and relaxing or resizing it with learned potentials"}, "ground_state": {"method": "r²SCAN", "program": "dft", "energy_above_hull_meV_per_atom": 0, "magnetic_order": "antiferromagnetic", "kind_of_order_is_decided_in_this_method": false}, "notes_on_the_results": {"notes": ["Those differ slightly, which adds to the error of any difference between the runs, and can by itself fail a check.", "Perturbation theory here doesn't take r²SCAN with spin, so the electronic permittivity is HSE06's, on the same structure. The field's k-mesh was a little too coarse. So HSE06's response is corrected by half of the change that PBEsol shows from that mesh to a converged one, since HSE06's electronic permittivity changed by about that share in our tests. Uncorrected, the mean electronic permittivity is 4.55.", "Of the 20.7 that the ions add to the mean permittivity, 3.28 comes from the vibration at 130 cm⁻¹ (kinetic energy 45% Gd, 42% O and 13% Ti), 2.98 from that at 250 cm⁻¹ (74% O and 25% Ti) and 2.74 from that at 236 cm⁻¹ (48% Ti, 38% O and 14% Gd). The lowest vibration that adds 0.1 or more is at 127 cm⁻¹ (46% Gd, 30% Ti and 23% O), and adds 0.19. The polar vibrations' mean frequency, weighted by what each adds and taken over inverse squares, is 205 cm⁻¹.", "The lowest optical vibration's kinetic energy is 69% Gd, 16% Ti and 15% O, and the highest one's 78% O and 22% Ti.", "The structure's symmetry forbids piezoelectricity.", "For comparison, the crystal was relaxed again and calculated wholly in PBEsol. Its volume there is 1.6% smaller. Its gap on the k-mesh is then 3.18 eV. That gives a mean electronic permittivity of 5.54 and a static one of 27.0, with the lowest vibration at 75 cm⁻¹. That relaxation, and any run in PBEsol with phonons or Berry phases, count in this record's times, but not in its values.", "The remaining notes are on the crystal's structure and ground state.", "The magnetic order is undecided, since the lowest states are too close to rank with confidence."]}, "run_times": {"this_property": ["r²SCAN finite-difference Γ-point phonons with their ground state (34 atoms, 30 k-points, spin-polarised): 42 min on 16 vCPUs (AMD EPYC).", "r²SCAN single point with Berry-phase polarisation, 52 runs (34 atoms, 5×5×5 k-mesh, spin-polarised): 5.6 to 14 min each on 16 vCPUs (AMD EPYC), summing to 7.5 h.", "HSE06 single point (34 atoms, 9 k-points, spin-polarised): 70 s on 16 vCPUs (AMD EPYC).", "HSE06 DFPT permittivity and Born charges with their ground state (34 atoms, 9 k-points, spin-polarised): 25 min on 32 vCPUs (AMD EPYC).", "PBEsol single point (34 atoms, 30 k-points, spin-polarised): 83 s on 4 vCPUs (AMD EPYC).", "PBEsol single point, 2 runs (34 atoms, 120 k-points, spin-polarised): 55 to 63 s each on 16 vCPUs (AMD EPYC).", "PBEsol single point with band energies, 5 runs (34 atoms, 120 k-points, spin-polarised): from 66 s (bands at 15 k-points) to 1.9 min (bands at 62 k-points) on 16 vCPUs (AMD EPYC), summing to 7.4 min.", "PBEsol DFPT permittivity and Born charges with their ground state (34 atoms, 9 k-points, spin-polarised): 2.8 min on 16 vCPUs (AMD EPYC).", "PBEsol DFPT permittivity and Born charges with their ground state (34 atoms, 30 k-points, further k-points of its own for the field's response, spin-polarised): 2.5 min on 16 vCPUs (AMD EPYC).", "PBEsol relaxation (34 atoms, 30 k-points, spin-polarised, 7 steps): 42 s on 16 vCPUs (AMD EPYC).", "PBEsol DFPT Γ-point phonons, permittivity and Born charges with their ground state (34 atoms, 30 k-points, further k-points of its own for the field's response, spin-polarised): 6.4 min on 16 vCPUs (AMD EPYC).", "Together these used 150 vCPU-hours."]}}